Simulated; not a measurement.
{"fragment": "SiH3CH3", "formula": "SiCH6", "covered_by": "Cl*, 12 in the cell, or 8.9 a nm²", "face": "Mo₃Si(110)", "about": "Part of a network of reactions for the thermal atomic layer deposition of Mo3Si on itself. The slab was cut from the crystal at rev-vdW-DF2's lattice (a = 4.891 Å), and is 6.7 Å thick, with its lowest 44% of atoms held and Si outermost. In rev-vdW-DF2 it had the lowest surface energy of 15 endings of 5 low-index faces that aren't polar, each in its smallest cell, at chemical potentials midway between those of the film's equilibria with its two neighbouring solids. In rev-vdW-DF2's tests of this slab with Cl, CO and an adatom, a finer k-mesh than the energies' moved an energy of adsorption by up to 0.008 eV (0.5%), a wider cell (where the site was the same) by 0.005 eV (0.3%), and more held layers by 0.05 eV (3.1%), where the percentages are of those energies' mean size.", "method": "Plane-wave PAW DFT in our DFT code. rev-vdW-DF2 made the structures and vibrations, from starts that learned potentials proposed, and r²SCAN+rVV10, optB88-vdW and RPBE are single points on those structures. optB88-vdW is close kin to rev-vdW-DF2, so their agreement shows little. RPBE has no dispersion, so it binds large fragments too weakly, to the slab and to each other. A star marks what is adsorbed. Energies are electronic, with no zero-point energy unless they say so. PET-MAD ran with D3 dispersion. The slab is Mo48Si24, with its lowest 32 atoms held, in a cell of 1.35 nm² by 27.5 Å, with a dipole correction. Its k-mesh is 2×2 shifted for structures and 3×3 shifted for energies, which are extrapolated from a Gaussian smearing of 0.2 eV. Each energy had a search for lower electronic states. rev-vdW-DF2's also tested for a magnet, and the other methods have spin only where it found one. In a bond or a structure the slab's atoms are marked (s) and the layer's (l), and z is from the slab's highest atom under the layer alone. Atoms count as bonded within 1.22 times the sum of their covalent radii plus 0.1 Å, and hollows of different stacking aren't told apart. Wavenumbers are with the slab held still, so by the reduced mass the stretch of a bond to one of its atoms is too low, by up to about half where that atom is much the lighter. The layer is held still too, so the stretch of a heavy atom's bond to one of its light atoms can be several times too low. The layer's copies are spectators, and whatever the equation names is added to them. Every structure has that same count, which stay whole on the slab but are arranged anew, and its energy is taken against the layer alone, as its own search arranged it, which needn't be the lowest way. What is added can squeeze the spectators into the rest of a small cell, which can cost more than on a wide face at this coverage. Only a metal atom that is added, bare or in a complex, may bond to spectators, and not if one of its ligands is their like. Any other bond to one counts as another species, and so as another step. Whether such a layer would form, or last at a process's temperature, isn't tested here.", "the_layer_alone_in_rev-vdW-DF2": {"copies_by_their_bonds": {"Cl to 1 Mo": 4, "Cl to 1 Si": 4, "Cl to 1 Mo and 1 Si": 4}}, "known_errors": ["Against 9 binding energies of H, O and small molecules on Ru, Rh and Ir, derived from measurements, the mean absolute error was 0.33 eV (29% of the mean size) in rev-vdW-DF2, 0.49 (43%) in r²SCAN+rVV10, 0.33 (29%) in optB88-vdW and 0.29 (25%) in RPBE. In rev-vdW-DF2, all of them were too strong. RPBE's error is mostly that of NH₃ and two alkanes, which it binds too weakly or not at all. In rev-vdW-DF2, 7 differences between them of over 0.2 eV (0.61 on average) were 25% off, and 100% had the right sign. So rev-vdW-DF2 missed our pass mark (0.2 eV and 25%, with differences under 50% off and 85% right in sign). Trends between faces are barely tested. No measured case had a halogen, a precursor or a large ligand, or was on Mo or a compound.", "That check is of clean faces. Among spectators only two values were checked, water's binding among O on Ru and CO's barrier to burning among O on Rh (with 0.44 of a layer, against the measured 0.5), and the mean absolute error was 0.18 eV (20% of the mean size) in rev-vdW-DF2, 0.33 (37%) in r²SCAN+rVV10, 0.18 (21%) in optB88-vdW and 0.27 (30%) in RPBE. These are too few for a pass.", "A lower arrangement may exist. A fragment that is no step's reactant has seldom had such a start.", "Of 161 random states and tops on covered faces, a search twice as long from another seed found one lower by over 0.1 eV for 29 (18%), by 1.12 eV at most, and only a higher one for 25. It found one for 1 of the 2 that had none.", "In 14 random cases with no spin in the narrower cells, VASP's r²SCAN+rVV10 gave the saddles' heights over their two ends within 0.008 eV of this program's on average (1.0% of their mean size), and 0.04 eV at worst."], "search": "The learned potential PET-MAD relaxed 56 starts, and then 48 changes to the lowest. The starts brought the free molecule down onto the layer or into a hole in it, or took its poses from the clean face, so a lower form may lie behind a barrier. Another learned potential relaxed the lowest again. DFT relaxed 5 of the proposed structures.", "reaction": "SiH3CH3(g) → SiH3CH3*", "its_energy_eV": {"covered": {"rev-vdW-DF2": -0.21, "r²SCAN+rVV10": -0.3, "optB88-vdW": -0.26, "RPBE": 0.06, "range": "0.36 eV, 173% of their mean size (0.09 eV without RPBE)", "signs": "differ, but only by RPBE's"}, "clean": {"rev-vdW-DF2": -1.43, "r²SCAN+rVV10": -1.54, "optB88-vdW": -1.3, "RPBE": -0.75}}, "rise_from_the_clean_face_eV": {"rev-vdW-DF2": 1.22, "r²SCAN+rVV10": 1.25, "optB88-vdW": 1.04, "RPBE": 0.81, "range": "0.44 eV, 41% of their mean size (0.21 eV without RPBE)", "signs": "agree"}, "in_rev-vdW-DF2": {"bonded": "it lies clear of the slab", "bonded_on_the_clean_face": "Si to 2 Mo and 2 Si; H to 1 Mo (×2)", "bonds_to_the_slab_Å": "none, and the nearest contact is 4.22 Å", "own_bonds_Å": {"C1–H2": 1.1, "C1–H3": 1.1, "C1–H4": 1.1, "C1–Si5": 1.88, "Si5–H6": 1.49, "Si5–H7": 1.49, "Si5–H8": 1.49}, "bader_charge_e": 0.01, "bader_charges_e": {"C1": -0.71, "H2": 0.01, "H3": 0.02, "H4": 0.01, "Si5": 2.67, "H6": -0.67, "H7": -0.66, "H8": -0.66}, "work_function_eV": {"the_layer_alone": 5.84, "with_it": 5.85}, "wavenumbers_cm-1": "25 30 49 59 73 100 211 508 510 682 857 860 913 929 933 1241 1412 1414 2150 2156 2157 2947 3020 3028", "to_the_nearest_spectators_Å": ["H3–Cl(l) 2.96", "H3–Cl(l) 3.08", "H8–Cl(l) 3.23"], "structure_Å": "C1 0.00 0.00 4.87; H2 0.70 0.83 4.69; H3 -0.62 -0.13 3.97; H4 -0.66 0.29 5.70; Si5 0.91 -1.59 5.28; H6 1.65 -1.45 6.57; H7 -0.04 -2.73 5.40; H8 1.90 -1.93 4.21; Cl(l) -1.75 -1.62 1.67; Cl(l) -1.15 1.62 1.49; Cl(l) 4.36 -1.90 2.11"}, "notes": ["SiH3CH3* is bound differently on the clean face (Si to 2 Mo and 2 Si; H to 1 Mo (×2)), so the two faces' values are of unlike states."], "run_times": ["a search for a fragment's layers with the learned potential PET-MAD (92 atoms): 3,029 s on 16 vCPUs (AMD EPYC).", "anneals by molecular dynamics, and relaxations with a learned potential, and not DFT (84 atoms): 100 s on one shared H100.", "relaxations with a learned potential, and not DFT, 2 runs (84 to 92 atoms): 1 to 2 s each on one shared H100.", "rev-vdW-DF2 relaxation of a slab in our DFT code, 10 runs (84 to 92 atoms): 75 to 824 s each on 16 vCPUs (AMD EPYC, Intel Xeon).", "rev-vdW-DF2 single point on a slab in our DFT code, with a search for lower electronic states, 7 runs (84 to 92 atoms): 27 to 968 s each on 16 vCPUs (AMD EPYC, Intel Xeon).", "a search for a fragment's poses with the learned potential PET-MAD (80 atoms): 609 s on 16 vCPUs (AMD EPYC).", "a search for a fragment's poses among spectators with the learned potential PET-MAD (92 atoms): 936 s on 16 vCPUs (AMD EPYC).", "r²SCAN+rVV10 single point on a slab in our DFT code, with a search for lower electronic states, 4 runs (84 to 92 atoms): 141 to 367 s each on 16 vCPUs (AMD EPYC, Intel Xeon).", "optB88-vdW single point on a slab in our DFT code, with a search for lower electronic states, 4 runs (84 to 92 atoms): 58 to 96 s each on 16 vCPUs (AMD EPYC, Intel Xeon).", "RPBE single point on a slab in our DFT code, with a search for lower electronic states, 4 runs (84 to 92 atoms): 47 to 52 s each on 16 vCPUs (AMD EPYC).", "rev-vdW-DF2 force constants of an adsorbate by finite differences in our DFT code, 2 runs (92 atoms): 378 to 467 s each on 16 vCPUs (AMD EPYC, Intel Xeon).", "rev-vdW-DF2 relaxation with a molecule's height held in our DFT code, with the learned potential PET-MAD choosing the steps, 2 runs (92 atoms): 165 to 574 s each on 16 vCPUs (AMD EPYC, Intel Xeon)."]}